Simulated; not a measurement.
{"formula": "BiZrNbO6", "space_group": "P-31c", "property": "electric field gradients and quadrupole couplings", "method": {"name": "r²SCAN", "program": "dft", "known_error": "In our tests on 74 crystals, 83 quadrupole couplings of various elements lay typically 10% from the measured ones, and within 25% four times in five, though small ones can be far off."}, "notes": ["The gradients are for atoms at rest. Vzz is the tensor's principal value of largest size. A coupling is the size of eQVzz/h, for the isotope's tabulated quadrupole moment Q (Stone, IAEA, INDC(NDS)-0833, 2021, and for Bi arXiv:2503.19488). The gradients are calculated with harder PAW data than usual, which can change the gradients at elements other than Bi by about a tenth.", "Spin–orbit coupling is left out, which can move the gradients at and beside Bi. In our tests it moved some heavy elements' by next to nothing, and Bi's in Bi₂Se₃ by over half.", "The remaining notes are on the crystal's structure and ground state.", "With spin–orbit coupling a gap in r²SCAN is usually too narrow, so it needn't be nearer the real one than the gap without."], "structure": {"cell": {"a": 5.42, "c": 9.764}, "sites": [["Bi", "2b", 0, 0, 0], ["Zr", "2c", "1/3", "2/3", 0.25], ["Nb", "2d", "2/3", "1/3", 0.25], ["O", "12i", 0.0141, 0.3699, 0.6389]], "relaxed_in": "r²SCAN", "starting_structure": "a calculated one from the Alexandria database"}, "values": {"sites": {"Bi": {"Vzz_1e21_V_per_m2": -3.79, "asymmetry": 0.0, "Vzz_axis": "along c", "isotope": "209Bi", "quadrupole_coupling_size_MHz": 38.6, "highest_NQR_line_MHz": 6.44}, "Zr": {"Vzz_1e21_V_per_m2": 5.74, "asymmetry": 0.0, "isotope": "91Zr", "quadrupole_coupling_size_MHz": 24.4, "highest_NQR_line_MHz": 7.33}, "Nb": {"Vzz_1e21_V_per_m2": 3.73, "asymmetry": 0.0, "isotope": "93Nb", "quadrupole_coupling_size_MHz": 28.9, "highest_NQR_line_MHz": 4.81}, "O": {"Vzz_1e21_V_per_m2": 3.6, "asymmetry": 0.05, "isotope": "17O", "quadrupole_coupling_size_MHz": 2.23, "highest_NQR_line_MHz": 0.668}}}, "ground_state": {"method": "r²SCAN", "program": "dft", "energy_above_hull_meV_per_atom": 77, "magnetic_order": "none"}, "notes_on_the_results": {"notes": ["By Löwdin's projections, Bi's p orbital along the axis of Vzz holds 0.48 electrons, and the two across it 0.47 each on average. These counts move charge from anions to cations, so they compare only between sites with like neighbours, and to about 0.03 electron. In our tests an imbalance of under 0.2 electron followed the gradient poorly.", "The remaining notes are on the crystal's structure and ground state.", "Without spin–orbit coupling, a wide gap in r²SCAN of an oxide of Bi is typically within about 10% of the measured edge of absorption."]}, "run_times": {"this_property": ["r²SCAN single point with electric field gradients (18 atoms, 196 k-points, 800 eV cutoff): 27 s on 4 vCPUs (AMD EPYC).", "r²SCAN single point (18 atoms, 196 k-points): 19 s on 4 vCPUs (AMD EPYC).", "Together these used 3.1 vCPU-minutes."]}}